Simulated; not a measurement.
{"fragment": "I", "formula": "I", "covered_by": "CH3CH(CH2)CH3*, 5 in the cell, or 3.4 a nm²", "abbreviations": {"CH3CH(CH2)CH3": "isobutyl, C4H9"}, "face": "θ-CuAl₂(001)", "about": "Part of a network of reactions for the thermal atomic layer deposition of CuAl2 on itself. The slab was cut from the crystal at rev-vdW-DF2's lattice (a = 6.044, c = 4.870 Å), and is 7.1 Å thick, with its lowest 55% of atoms held and Al outermost. In rev-vdW-DF2 it had the lowest surface energy of 29 endings of 9 low-index faces that aren't polar, each in its smallest cell, at chemical potentials midway between those of the film's equilibria with its two neighbouring solids. In rev-vdW-DF2's tests of this slab with Cl, CO and an adatom, a finer k-mesh than the energies' moved an energy of adsorption by up to 0.07 eV (5.8%), a wider cell (where the site was the same) by 0.02 eV (1.8%), and more held layers by 0.10 eV (8.0%), where the percentages are of those energies' mean size. The film is taken to be this form of the crystal, though it may grow in another, or be amorphous.", "method": "Plane-wave PAW DFT in our DFT code. rev-vdW-DF2 made the structures and vibrations, from starts that learned potentials proposed, and r²SCAN+rVV10, optB88-vdW and RPBE are single points on those structures. optB88-vdW is close kin to rev-vdW-DF2, so their agreement shows little. RPBE has no dispersion, so it binds large fragments too weakly, to the slab and to each other. A star marks what is adsorbed. Energies are electronic, with no zero-point energy unless they say so. PET-MAD ran with D3 dispersion. The slab is Al64Cu24, with its lowest 48 atoms held, in a cell of 1.46 nm² by 25 Å, with a dipole correction. Its k-mesh is 3×3 for structures and 3×3 for energies, which are extrapolated from a Gaussian smearing of 0.2 eV. Each energy had a search for lower electronic states. rev-vdW-DF2's also tested for a magnet, and the other methods have spin only where it found one. In a bond or a structure the slab's atoms are marked (s) and the layer's (l), and z is from the slab's highest atom under the layer alone. Atoms count as bonded within 1.22 times the sum of their covalent radii plus 0.1 Å, and hollows of different stacking aren't told apart. Wavenumbers are with the slab held still, so by the reduced mass the stretch of a bond to one of its atoms is too low, by up to about half where that atom is much the lighter. The layer is held still too, so the stretch of a heavy atom's bond to one of its light atoms can be several times too low. The layer's copies are spectators, and whatever the equation names is added to them. Every structure has that same count, which stay whole on the slab but are arranged anew, and its energy is taken against the layer alone, as its own search arranged it, which needn't be the lowest way. What is added can squeeze the spectators into the rest of a small cell, which can cost more than on a wide face at this coverage. Only a metal atom that is added, bare or in a complex, may bond to spectators, and not if one of its ligands is their like. Any other bond to one counts as another species, and so as another step. Whether such a layer would form, or last at a process's temperature, isn't tested here.", "the_layer_alone_in_rev-vdW-DF2": {"copies_by_their_bonds": {"C to 1 Al": 5}, "it_rebuilds_the_face": "It moves atoms of the slab by up to about 1.0 Å."}, "known_errors": ["Against 9 binding energies of H, O and small molecules on Ru, Rh and Ir, derived from measurements, the mean absolute error was 0.33 eV (29% of the mean size) in rev-vdW-DF2, 0.49 (43%) in r²SCAN+rVV10, 0.33 (29%) in optB88-vdW and 0.29 (25%) in RPBE. In rev-vdW-DF2, all of them were too strong. RPBE's error is mostly that of NH₃ and two alkanes, which it binds too weakly or not at all. In rev-vdW-DF2, 7 differences between them of over 0.2 eV (0.61 on average) were 25% off, and 100% had the right sign. So rev-vdW-DF2 missed our pass mark (0.2 eV and 25%, with differences under 50% off and 85% right in sign). Trends between faces are barely tested. No measured case had a halogen, a precursor or a large ligand, or was on Mo or a compound.", "That check is of clean faces. Among spectators only two values were checked, water's binding among O on Ru and CO's barrier to burning among O on Rh (with 0.44 of a layer, against the measured 0.5), and the mean absolute error was 0.18 eV (20% of the mean size) in rev-vdW-DF2, 0.33 (37%) in r²SCAN+rVV10, 0.18 (21%) in optB88-vdW and 0.27 (30%) in RPBE. These are too few for a pass.", "A lower arrangement may exist. A fragment that is no step's reactant has seldom had such a start.", "Of 161 random states and tops on covered faces, a search twice as long from another seed found one lower by over 0.1 eV for 29 (18%), by 1.12 eV at most, and only a higher one for 25. It found one for 1 of the 2 that had none.", "In 14 random cases with no spin in the narrower cells, VASP's r²SCAN+rVV10 gave the saddles' heights over their two ends within 0.008 eV of this program's on average (1.0% of their mean size), and 0.04 eV at worst."], "search": "The learned potential PET-MAD relaxed 120 starts, and then 64 changes to the lowest. Another learned potential relaxed the lowest again. DFT relaxed 5 of the proposed structures.", "reaction": "I(g) → I*", "its_energy_eV": {"covered": {"rev-vdW-DF2": -2.87, "r²SCAN+rVV10": -2.87, "optB88-vdW": -2.94, "RPBE": -1.95, "range": "0.99 eV, 37% of their mean size (0.07 eV without RPBE)", "signs": "agree"}, "clean": {"rev-vdW-DF2": -2.84, "r²SCAN+rVV10": -2.98, "optB88-vdW": -2.83, "RPBE": -2.38}}, "rise_from_the_clean_face_eV": {"rev-vdW-DF2": -0.03, "r²SCAN+rVV10": 0.11, "optB88-vdW": -0.11, "RPBE": 0.44, "range": "0.55 eV, 319% of their mean size (0.22 eV without RPBE)", "signs": "differ"}, "in_rev-vdW-DF2": {"bonded": "I to 1 Al", "bonded_on_the_clean_face": "I to 2 Al", "bonds_to_the_slab_Å": {"I1–Al(s)": [2.67]}, "bader_charge_e": -0.66, "work_function_eV": {"the_layer_alone": 4.15, "with_it": 4.37}, "to_the_nearest_spectators_Å": ["I1–H(l) 3.04", "I1–H(l) 3.05", "I1–H(l) 3.52"], "structure_Å": "I1 0.00 0.00 2.24; Al(s) -0.36 -0.97 -0.22; H(l) -1.47 -2.66 2.14; H(l) -3.03 0.19 2.42; H(l) 2.55 -2.10 3.45"}, "notes_on_the_results": {"doubts": ["I*, with the layer, moves an atom of the slab by about 0.91 Å, so it doesn't simply lie on the face as that was cut."]}, "run_times": ["a search for a fragment's layers with the learned potential PET-MAD (218 atoms): 6,334 s on 16 vCPUs (AMD EPYC).", "anneals by molecular dynamics, and relaxations with a learned potential, and not DFT (153 atoms): 160 s on one shared H100.", "relaxations with a learned potential, and not DFT, 2 runs (153 to 154 atoms): 2 s each on one shared H100.", "rev-vdW-DF2 relaxation of a slab in our DFT code, 10 runs (153 to 154 atoms): 159 to 578 s each on 16 vCPUs (AMD EPYC, Intel Xeon).", "rev-vdW-DF2 single point on a slab in our DFT code, with a search for lower electronic states, 4 runs (153 to 154 atoms): 48 to 446 s each on 16 vCPUs (AMD EPYC, Intel Xeon).", "a search for a fragment's poses with the learned potential PET-MAD (89 atoms): 42 s on 16 vCPUs (AMD EPYC).", "a search for a fragment's poses among spectators with the learned potential PET-MAD (154 atoms): 1,690 s on 16 vCPUs (Intel Xeon).", "r²SCAN+rVV10 single point on a slab in our DFT code, with a search for lower electronic states, 2 runs (153 to 154 atoms): 183 to 188 s each on 16 vCPUs (AMD EPYC).", "optB88-vdW single point on a slab in our DFT code, with a search for lower electronic states, 2 runs (153 to 154 atoms): 60 to 161 s each on 16 vCPUs (AMD EPYC, Intel Xeon).", "RPBE single point on a slab in our DFT code, with a search for lower electronic states, 2 runs (153 to 154 atoms): 72 to 131 s each on 16 vCPUs (Intel Xeon).", "rev-vdW-DF2 force constants of an adsorbate by finite differences in our DFT code (154 atoms): 571 s on 16 vCPUs (Intel Xeon)."]}